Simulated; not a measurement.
{"formula": "RbNaTiO3", "space_group": "C2/c", "property": "Seebeck coefficient against doping and temperature", "of": {"carriers": "holes"}, "method": {"name": "Boltzmann equation at a constant relaxation time, on r²SCAN's bands with spin–orbit coupling", "program": "The DFT code and BoltzTraP2 26.3.1", "known_error": "In our only tests with gaps over 1 eV in r²SCAN, on three oxides and TiCoSb, whose gaps reach 2.2 eV, it fell short of all 14 measured coefficients, typically by a third."}, "notes": ["BoltzTraP2 interpolated the bands from 292 k-points that symmetry leaves distinct, and misses further points near the edges by about 2 meV.", "Each mass is that of one parabolic band with as many holes and the same conductivity or Seebeck coefficient.", "While one sign of carrier conducts, the coefficient depends on how the relaxation time changes with energy, and not on its length. The second set of values has scattering in proportion to the density of states, which in doped crystals missed measurements by more, nearly always falling short, and sometimes had the wrong sign.", "Doping only moves the Fermi level in the static crystal's bands, which is crude at 10²¹ per cm³. Phonon drag and polarons are left out, and whether the crystal can be so doped or so heated isn't calculated.", "The remaining notes are on the crystal's structure and ground state.", "In a wide-gap oxide of Ti, V, Nb, Ta, Mo or W, the gap in r²SCAN is typically 0 to 15% below the measured edge of absorption, by our tests."], "caution": "Some of these results are doubtful; see the notes after them.", "values": {"net_doping_per_cm3": [1e+18, 1e+19, 1e+20, 1e+21], "seebeck_coefficient_microvolt_per_K": {"300 K": [747, 549, 354, 175], "600 K": [840, 642, 444, 250], "900 K": [883, 685, 487, 290]}, "seebeck_coefficient_with_scattering_by_density_of_states_microvolt_per_K": {"300 K": [649, 451, 261, 121], "600 K": [778, 580, 384, 200], "900 K": [838, 640, 442, 250]}, "seebeck_coefficient_by_axis_microvolt_per_K": {"best conducting": {"300 K": [738, 540, 344, 162], "600 K": [829, 631, 433, 240], "900 K": [875, 677, 479, 282]}, "second": {"300 K": [807, 609, 416, 232], "600 K": [876, 678, 479, 280], "900 K": [903, 705, 506, 307]}, "third": {"300 K": [675, 477, 281, 102], "600 K": [791, 593, 396, 213], "900 K": [864, 666, 468, 278]}}, "conductivity_over_relaxation_time_1e18_per_ohm_m_s": {"300 K": [0.0082, 0.082, 0.81, 7.6], "600 K": [0.007, 0.07, 0.69, 6.7], "900 K": [0.0062, 0.062, 0.62, 6.1]}, "conductivity_over_relaxation_time_by_axis_1e18_per_ohm_m_s": {"best conducting": {"300 K": [0.019, 0.19, 1.9, 17], "600 K": [0.015, 0.15, 1.5, 14], "900 K": [0.013, 0.13, 1.2, 12]}, "second": {"300 K": [0.0043, 0.043, 0.43, 4.9], "600 K": [0.0055, 0.055, 0.55, 5.7], "900 K": [0.0056, 0.056, 0.56, 5.6]}, "third": {"300 K": [0.0013, 0.013, 0.12, 0.81], "600 K": [0.00066, 0.0065, 0.064, 0.55], "900 K": [0.0005, 0.005, 0.049, 0.47]}}, "fermi_level_below_the_valence_band_top_eV": {"300 K": [-0.15, -0.09, -0.03, 0.04], "600 K": [-0.37, -0.25, -0.13, 0.0], "900 K": [-0.61, -0.43, -0.25, -0.07]}, "conductivity_mass_in_electron_masses": {"300 K": [3.4, 3.5, 3.5, 3.7], "600 K": [4.1, 4.1, 4.1, 4.2], "900 K": [4.5, 4.5, 4.6, 4.6]}, "seebeck_mass_in_electron_masses": {"300 K": [7.1, 7.1, 7.2, 7.7], "600 K": [7.3, 7.3, 7.3, 7.3], "900 K": [6.8, 6.8, 6.8, 6.7]}, "highest_power_factor_over_relaxation_time_1e10_W_per_m_K2_s": {"300 K": 23, "600 K": 42, "900 K": 51}, "doping_at_that_power_factor_per_cm3": {"300 K": 1e+21, "600 K": 1e+21, "900 K": 1e+21}, "seebeck_coefficient_at_that_power_factor_microvolt_per_K": {"300 K": 175, "600 K": 250, "900 K": 290}, "gap_of_these_bands_eV": 4.07}, "structure": {"cell": {"a": 5.879, "b": 10.965, "c": 5.54, "beta": 92.3}, "sites": [["Rb", "4e", 0, 0.2326, 0.25], ["Na", "4e", 0, 0.9244, 0.25], ["Ti", "4e", 0, 0.5517, 0.25], ["O", "4e", 0, 0.7118, 0.25], ["O", "8f", 0.2146, 0.4924, 0.4985]], "relaxed_in": "r²SCAN", "starting_structure": "a calculated one from the Materials Project"}, "ground_state": {"method": "r²SCAN", "program": "dft", "energy_above_hull_meV_per_atom": 0, "magnetic_order": "none"}, "notes_on_the_results": {"notes": ["The bands have a gap of 4.07 eV, against a gap of 4.07 eV without spin–orbit coupling.", "Within 0.3 eV of their top, the valence bands have maxima at the zone-boundary point k = (0, 1, 0) (one valley), at a point near k = (0.06, 1, −0.08) (2 valleys, 0.13 eV lower), at the zone-boundary point k = (0, 1, 0) (one valley, 0.15 eV lower), at Γ (one valley, 0.20 eV lower) and further off at other points. Here k is in the reciprocal axes of the conventional cell. Valleys with a barrier of under 15 meV between them count as one.", "The values without an axis are for grains of all orientations side by side. In so low a symmetry the axes are the conductivity's principal ones, which are found anew at each doping and temperature. It can conduct under 5% as well along the third as it does at best, so the coefficient there is of little use.", "The highest power factor is sought among the dopings of 10¹⁷ to 10²¹ per cm³ that give the coefficient the carriers' own sign, and leave the Fermi level within 0.5 eV of the gap. At 300, 600 and 900 K it is still rising at one of those limits."]}, "run_times": {"this_property": ["r²SCAN+SOC single point with band energies, 2 runs (12 atoms, 60 k-points): 15 s (bands at 74 k-points) and 34 s (bands at 250 k-points) on 16 vCPUs (AMD EPYC).", "BoltzTraP2, band interpolation and Boltzmann transport (12 atoms, 11 bands, 292 irreducible k-points): 6 s on 4 vCPUs (AMD EPYC).", "BoltzTraP2, band interpolation and search for valleys (12 atoms, 11 bands, 292 irreducible k-points): 2 s on 4 vCPUs (AMD EPYC).", "Together these used 14 vCPU-minutes."]}}